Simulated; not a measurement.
{"formula": "AgZnCo2F8", "space_group": "Cmmm", "property": "orbital make-up of the electronic states", "method": {"name": "r²SCAN+U (U = 2.3 eV on Co), with Löwdin's projections of the states", "program": "our DFT code", "known_error": "In our tests on eleven compounds of Cr to Ni, VASP's U, which acts on other orbitals than our DFT code's, gave the d states 1 to 9 points more of the valence edge, in one made the lowest empty state another band's, and moved the d states' centre up by up to 0.4 eV and the anion's p down by up to 0.6 in the five where those were compared, while another choice of orbitals often changes a share by 10 to 60% of itself."}, "notes": ["Our DFT code projects the states on free atoms' orbitals, made orthogonal by Löwdin's method, and our own script averages over energy, so counts and shares are approximate.", "A shell's centre is the mean energy of the middle 80% of its filled states, over all its element's atoms, and its marks are the means around their 10% and 90% points. Its count includes its share of the bonds, so a formally empty shell has one too.", "What a shell has below the lowest energy that is counted, as in the 2s bands of N, O and F, is left out, so its count can be short.", "In our tests against measurement (in arXiv:1505.05245 and arXiv:2007.11150), r²SCAN put the d states of Zn and Cd 1.6 to 3.2 eV too high.", "Energies are from the valence-band top, and states are counted down to −12 eV, or −17 for Zn 3d. A shell may have gaps between its marks, so its centre is a mean and needn't be a level. Weight in a distant band can pull a mark far out, and the centre too.", "The U lowers the filled states of the shell that it acts on and raises the empty ones, so these figures depend on its size.", "The shares of the highest filled and the lowest empty state are means over any states that are degenerate with them. Those within 0.3 eV can differ, since a flatter band nearby can outweigh that state.", "The rest of the states lies in shells that aren't named, such as most elements' outer s, or in no orbital, as between the atoms. Most metals' empty p shells aren't projected on, so their neighbours' counts and shares take in part of that weight.", "The remaining notes are on the crystal's structure and ground state.", "r²SCAN+U can choose the wrong magnetic order, or give one to a crystal that really has none."], "caution": "The crystal's structure or ground state is in some doubt; see the notes after the results.", "values": {"filled_shells": {"Ag 4d": {"electrons_per_atom": 9.4, "centre_eV": -2.64, "lower_mark_eV": -5.3, "upper_mark_eV": -0.8}, "Zn 3d": {"electrons_per_atom": 10.0, "centre_eV": -3.93, "lower_mark_eV": -5.7, "upper_mark_eV": -2.1}, "Co 3d": {"electrons_per_atom": 7.1, "centre_eV": -2.43, "lower_mark_eV": -5.6, "upper_mark_eV": -0.3}, "F 2p": {"electrons_per_atom": 5.7, "centre_eV": -4.02, "lower_mark_eV": -6.0, "upper_mark_eV": -1.8}}, "shares_within_0.3_eV_of_the_valence_band_top_percent": {"Co 3d": 68, "F 2p": 19, "Ag 4d": 11, "Zn 3d": 1, "the rest": 1}, "shares_within_0.3_eV_of_the_conduction_band_bottom_percent": {"Ag 4d": 55, "F 2p": 33, "Co 3d": 10, "the rest": 3}, "shares_of_the_highest_filled_state_percent": {"Co 3d": 49, "F 2p": 28, "Ag 4d": 21, "Zn 3d": 2}, "shares_of_the_lowest_empty_state_percent": {"Ag 4d": 56, "F 2p": 31, "Co 3d": 9, "Zn 3d": 1, "the rest": 4}}, "structure": {"cell": {"a": 6.71, "b": 6.651, "c": 6.611}, "sites": [["Ag", "2a", 0, 0, 0], ["Zn", "2d", 0, 0, 0.5], ["Co", "4l", 0, 0.5, 0.2594], ["F", "4i", 0, 0.3155, 0], ["F", "4j", 0, 0.3037, 0.5], ["F", "8o", 0.206, 0, 0.2743]], "relaxed_in": "r²SCAN+U (U = 2.3 eV on Co)", "starting_structure": "a calculated one from the Alexandria database"}, "ground_state": {"method": "r²SCAN+U", "program": "our DFT code", "energy_above_hull_meV_per_atom": 30, "magnetic_order": "antiferromagnetic"}, "notes_on_the_results": {"notes": ["The remaining notes are on the crystal's structure and ground state.", "In its magnetic order, a distortion shifts atoms by up to 0.01 Å, which is averaged out in the structure that is given.", "The electrons with a U may settle in several states, and this is the lowest that a search found in this cell.", "The crystal has moments on Ag, which has no U, and in our tests on such compounds the gap in r²SCAN+U was typically a third of HSE06's."]}, "run_times": {"this_property": ["Our DFT code, r²SCAN+U single point with density of states (24 atoms, 90 k-points, 648-point k-mesh for the density of states, spin-polarised): 2.4 min on 16 vCPUs (AMD EPYC)."]}}